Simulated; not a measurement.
{"formula": "CaY2Ni", "space_group": "P4/mmm", "property": "altermagnetism and spin splitting", "method": {"name": "r²SCAN", "program": "dft", "known_error": "Its classing of a given order agreed with a second analysis for all 137 antiferromagnets in our tests, so it is as sure as the calculated order and structure."}, "caution": "The crystal's structure or ground state is in some doubt; see the notes after the results.", "values": {"is_altermagnet": false, "largest_spin_moment_within_a_sphere_μB": 0.16}, "structure": {"cell": {"a": 3.45, "c": 9.422}, "sites": [["Ca", "1a", 0, 0, 0], ["Y", "2h", 0.5, 0.5, 0.3308], ["Ni", "1b", 0, 0, 0.5]], "relaxed_in": "r²SCAN", "starting_structure": "a calculated one from the Alexandria database"}, "ground_state": {"method": "r²SCAN", "program": "dft", "energy_above_hull_meV_per_atom": 88, "magnetic_order": "antiferromagnetic"}, "notes_on_the_results": {"notes": ["In the calculated order, spins are parallel out to 7.72 Å, and opposed in all of the Ni–Ni pairs at 9.42 Å and in none at 9.76 Å. The real crystal's pattern can be another.", "It isn't an altermagnet, since a translation takes one spin's atoms to the other's, which makes the two spins' bands the same at every k-point. None of the orders that were searched is one.", "The remaining notes are on the crystal's structure and ground state.", "DFT often gives a metal weak moments that the real one lacks, so this one's may not be real."]}}